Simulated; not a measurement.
{"formula": "LaHfIr2Zn", "space_group": "I-4m2", "property": "plasma frequency and Fermi velocity", "method": {"name": "r²SCAN", "program": "The DFT code and BoltzTraP2 26.3.1", "known_error": "In our tests on 28 metals, its plasma frequencies missed the measured ones by 13% in the median and were mostly too high, most of all in the magnets Fe and FeSn, at 1.7 and 2.6 times the measured."}, "notes": ["BoltzTraP2 interpolated the bands from 187 irreducible k-points. The sums over the Fermi surface are at 300 K, without spin–orbit coupling. The plasma frequency is Drude's, unscreened. All electrons are taken to have one mean free path λ, which isn't calculated. Correlations that make electrons heavier are left out."], "values": {"plasma_frequency_eV": 3.64, "rms_fermi_velocity_1e5_m_per_s": 4.57, "resistivity_times_mean_free_path_1e-16_ohm_m2": 18.2, "lowest_plasma_frequency_eV": 3.57, "highest_plasma_frequency_eV": 3.76, "resistivity_times_mean_free_path_along_best_axis_1e-16_ohm_m2": 17.2, "resistivity_times_mean_free_path_along_worst_axis_1e-16_ohm_m2": 18.7}, "structure": {"cell": {"a": 4.127, "c": 11.935}, "sites": [["La", "2a", 0, 0, 0], ["Hf", "2c", 0, 0.5, 0.25], ["Ir", "4e", 0, 0, 0.3895], ["Zn", "2d", 0, 0.5, 0.75]], "relaxed_in": "r²SCAN", "starting_structure": "a calculated one from the Alexandria database"}, "ground_state": {"method": "r²SCAN", "program": "dft", "energy_above_hull_meV_per_atom": 68, "magnetic_order": "none"}, "notes_on_the_results": {"notes": ["The plasma frequency is 3.57 eV in the ab plane and 3.76 along c, with a root mean square of 3.64. On their own k-mesh, these sums have 0.49 states per eV and atom at the Fermi level.", "The resistivity times λ is 18.7 × 10⁻¹⁶ Ω m² in the ab plane and 17.2 along c, with a harmonic mean of 18.2."]}, "run_times": {"this_property": ["r²SCAN single point with band energies, 3 runs (5 atoms, 512 k-points): from 17 s (bands at 87 k-points) to 26 s (bands at 320 k-points) on 4 vCPUs, summing to 69 s.", "BoltzTraP2, band interpolation and Boltzmann transport, 2 runs (5 atoms, 4 bands): 3 s (87 irreducible k-points) and 4 s (187 irreducible k-points) on 4 vCPUs (AMD EPYC).", "Together these used 5.1 vCPU-minutes."]}}